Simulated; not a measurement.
{"reaction": "Hf(nBu)Cl3 → HfCl3 + nBu", "what": "Loss of nBu from butyltrichlorohafnium as a radical, in the gas", "ligands": {"nBu": "butyl"}, "about": "Each species is calculated as one uncharged molecule in vacuum, in its lowest form found, whatever its form in a real solid, liquid or vapour. Molecules are chosen to fill series, and some have never been made.", "series": ["Loss of nBu from M(nBu)Cl3 as a radical, in the gas", "Loss of X from HfCl3X as a radical, in the gas"], "method": {"program": "The DFT code, in Gaussian basis sets, with all electrons and scalar relativity (X2C).", "structures": "Shapes, conformers and spins were searched with the learned potential OrbMol-v2. The lowest few of each spin were then relaxed in PBE0-D3(BJ), which also gave the harmonic vibrations. That used x2c-TZVPPall on C and H, and the energies' basis on other atoms.", "energies": "Single points on those structures, each with a search for lower electronic states, in x2c-TZVPPall (quadruple zeta from K on) with added diffuse functions, and with no counterpoise correction. Open shells are unrestricted, and so is a singlet where that lowers it. Each species has the spin that is lowest in ωB97M-V, which is the main method. ωB97M(2) is a double hybrid. Its second-order term can fail badly for a partly filled d shell, above all in the first row.", "CCSD(T)": "On restricted Hartree–Fock orbitals, in x2c-TZVPPall, plus MP2's change on going to x2c-QZVPPall with added diffuse functions. Hf to Hg instead have cc-pwCVTZ-PP and cc-pwCVQZ-PP, with core potentials. The valence is correlated, with any shells just under it, and the rest is frozen. It isn't extrapolated to a complete basis.", "thermal_terms": "An ideal gas at 1 bar, of rigid rotors with PBE0-D3(BJ)'s unscaled harmonic vibrations. The entropy of modes under about 100 cm⁻¹ is damped by Grimme's formula. Only one conformer counts, so entropies and free energies of floppy molecules are rough. All the methods share these terms, and the spin–orbit shift.", "charges_and_bond_orders": "Intrinsic charges and spin populations come from the DFT code's own form of intrinsic atomic orbitals, and bond orders are Wiberg–Mayer indices in similar orbitals.", "spin_orbit_coupling": "Its shift is that of self-consistent two-component PBE0, in a triple-zeta basis with spin–orbit core potentials on heavy atoms. A light degenerate radical has its first-order lowering instead, and a free F, Cl or Br atom has its hydride's shift plus that lowering (an atom's from the DFT code's built-in PBE atom)."}, "check_against_measurements": "This reaction counts as unchecked, as the check had too few cases like it. On 30 measured transition metals' bond enthalpies (nearly all to F, Cl or methyl, and none of them to Zr or Hf), ωB97M-V is off by a mean of 18 kJ/mol (4.8%), and passes the marks that were set beforehand.", "check_of_the_search": "Of 139 random reactions that were searched again, with 2.5 times the effort and other random starts, 0 of 263 species and 2 of 32 saddles came out over 4 kJ/mol lower. The largest fall in a barrier was 41 kJ/mol (13%). The reaction enthalpies moved by a mean of 0.1 kJ/mol (0.04%). That leaves out 1 whose repeat hadn't ended.", "products_less_reactants": {"enthalpy_at_298_K_kJ_per_mol": {"ωB97M-V": 307.2, "PBE0-D3(BJ)": 298.0, "r²SCAN-D4": 286.8, "ωB97M(2)": 312.0, "CCSD(T)": 307.5}, "agreement": "The 5 values agree on its sign. They span 25 kJ/mol, or 8% of ωB97M-V's.", "its_parts_kJ_per_mol": {"ωB97M-V electronic energy": 317.0, "spin–orbit shift": -0.3, "PBE0-D3(BJ) zero-point energy": -10.6, "heating to 298 K": 1.2}, "PBE0-D3(BJ)_entropy_at_298_K_J_per_mol_K": 184, "ωB97M-V_Gibbs_energy_at_1_bar_kJ_per_mol": {"298 K": 252, "500 K": 213, "700 K": 175}, "D3(BJ)_dispersion's_part_of_PBE0's_value_kJ_per_mol": 14.1}, "the_broken_bond_in_PBE0-D3(BJ)": {"ligand": "nBu", "distances_Å": {"Hf–C": 2.161}, "bond_order": 0.91, "relaxed_force_constant_N_per_m": 216, "ligand's_intrinsic_charge_e": -0.29, "ligand's_Bader_charge_e": -0.46, "electronic_energy_to_part_the_unrelaxed_fragments_kJ_per_mol": 357, "their_relaxation_afterwards_kJ_per_mol": {"the rest": -14, "the ligand": -35}}, "ceilings_on_the_rate": {"method": "A rough ceiling, as no path was searched: the equilibrium constant, times the rate at which the two products would rejoin if every collision of hard spheres 5 Å across did so, and at most kT/h. A barrier to rejoining, a change of spin or the need to line up makes the real rate lower, perhaps by powers of ten. It's the forward rate alone, in the high-pressure limit, so a small molecule at a reactor's pressure can be far slower, and a surface far faster. The rates aren't checked against measurements, and an error of 10 kJ/mol changes one 8-fold at 300 °C. The methods share their entropies, whose error can be tenfold too, and isn't in the spread.", "200 °C": {"log10_of_the_rate_per_s": {"ωB97M-V": -14.4, "PBE0-D3(BJ)": -13.4, "r²SCAN-D4": -12.1, "ωB97M(2)": -14.9, "CCSD(T)": -14.4}, "spread_across_methods_in_powers_of_ten": 2.8, "in_ωB97M-V": {"set_by": "the products' parting", "ΔH_kJ_per_mol": 306, "log10_of_the_prefactor_of_exp(−ΔH/RT)_per_s": 19.4}}, "300 °C": {"log10_of_the_rate_per_s": {"ωB97M-V": -8.5, "PBE0-D3(BJ)": -7.6, "r²SCAN-D4": -6.6, "ωB97M(2)": -8.9, "CCSD(T)": -8.5}, "spread_across_methods_in_powers_of_ten": 2.3, "in_ωB97M-V": {"set_by": "the products' parting", "ΔH_kJ_per_mol": 305, "log10_of_the_prefactor_of_exp(−ΔH/RT)_per_s": 19.3}}, "400 °C": {"log10_of_the_rate_per_s": {"ωB97M-V": -4.3, "PBE0-D3(BJ)": -3.6, "r²SCAN-D4": -2.7, "ωB97M(2)": -4.7, "CCSD(T)": -4.3}, "spread_across_methods_in_powers_of_ten": 2.0, "in_ωB97M-V": {"set_by": "the products' parting", "ΔH_kJ_per_mol": 304, "log10_of_the_prefactor_of_exp(−ΔH/RT)_per_s": 19.3}}}, "species": [{"species": "Hf(nBu)Cl3", "name": "butyltrichlorohafnium", "formula": "C4H9Cl3Hf", "spin": "singlet", "starts_relaxed": {"by the learned potential": 32, "by DFT, until clearly higher": 3}, "in_PBE0-D3(BJ)": {"bonds_to_the_centre": [{"ligand": "nBu", "count": 1, "distances_Å": {"Hf–C": 2.161}, "bond_order": 0.91, "relaxed_force_constant_N_per_m": 216, "ligand's_intrinsic_charge_e": -0.29}, {"ligand": "Cl", "count": 3, "distances_Å": {"Hf–Cl": 2.317}, "bond_order": 1.05, "relaxed_force_constant_N_per_m": 245, "ligand's_intrinsic_charge_e": -0.33}], "angles_degrees": {"C–Hf–Cl": [105], "Cl–Hf–Cl": [113, 114]}, "centre's_charge_e": {"intrinsic": 1.29, "Bader": 2.36}, "dipole_moment_D": 1.59, "highest_filled_level_eV": -7.84, "orbital_gap_eV": 6.19, "zero_point_energy_kJ_per_mol": 325.4, "entropy_at_298_K_J_per_mol_K": 482, "strongest_harmonic_infrared_bands_[cm⁻¹,km/mol]": [[384, 71], [393, 78], [3037, 34], [3043, 40], [3117, 75]], "atoms_Å": "Hf 0.000 0.000 0.000; C -0.573 -3.118 -4.681; C -0.715 -3.159 -3.170; C -0.351 -1.836 -2.507; C -0.486 -1.861 -0.984; H 0.454 -2.888 -4.973; H -0.841 -4.074 -5.134; H -1.219 -2.352 -5.116; H -0.081 -3.949 -2.755; H -1.743 -3.419 -2.897; H 0.676 -1.575 -2.787; H -0.985 -1.047 -2.927; H 0.157 -2.642 -0.553; H -1.513 -2.126 -0.693; Cl -1.511 1.528 -0.866; Cl -0.298 -0.407 2.260; Cl 2.203 0.417 -0.583"}}, {"species": "HfCl3", "name": "hafnium trichloride", "formula": "Cl3Hf", "spin": "doublet", "⟨S²⟩_in_ωB97M-V": 0.751, "starts_relaxed": {"by the learned potential": 16, "by DFT, until clearly higher": 5}, "in_PBE0-D3(BJ)": {"bonds_to_the_centre": [{"ligand": "Cl", "count": 3, "distances_Å": {"Hf–Cl": 2.307}, "bond_order": 1.06, "relaxed_force_constant_N_per_m": 251, "ligand's_intrinsic_charge_e": -0.33}], "angles_degrees": {"Cl–Hf–Cl": [120]}, "centre's_charge_e": {"intrinsic": 1.0, "Bader": 1.93}, "centre's_intrinsic_spin_population": 1.05, "dipole_moment_D": 0.0, "highest_filled_level_eV": -6.13, "orbital_gap_eV": 3.63, "zero_point_energy_kJ_per_mol": 8.3, "entropy_at_298_K_J_per_mol_K": 347, "strongest_harmonic_infrared_bands_[cm⁻¹,km/mol]": [[393, 173]], "atoms_Å": "Hf 0.000 0.000 0.000; Cl 0.525 -2.243 0.124; Cl -2.089 0.659 -0.722; Cl 1.567 1.585 0.594"}}, {"species": "nBu", "name": "butyl radical", "formula": "C4H9", "smiles": "[CH2]CCC", "spin": "doublet", "⟨S²⟩_in_ωB97M-V": 0.753}], "run_times": ["search over shapes, conformers and spins, with the learned potential OrbMol-v2, 3 runs (4 to 17 atoms): 13 to 106 s each on 4 vCPUs (AMD EPYC).", "PBE0-D3(BJ) relaxations and vibrations, in the DFT code (17 atoms): 662 s on 8 vCPUs (AMD EPYC).", "single points in four functionals, with PBE0's charges and bond orders, in the DFT code (17 atoms): 166 s on 8 vCPUs (AMD EPYC).", "PBE0-D3(BJ) relaxations and vibrations, in the DFT code, 2 runs (4 to 13 atoms): 25 to 500 s each on 4 vCPUs (AMD EPYC).", "single points in four functionals, with PBE0's charges and bond orders, in the DFT code, 2 runs (4 to 13 atoms): 35 to 69 s each on 4 vCPUs (AMD EPYC).", "PBE0 single points without and with spin–orbit coupling, in the DFT code (17 atoms): 21 s on 8 vCPUs (AMD EPYC).", "CCSD(T) in a triple-zeta basis, and MP2 in a quadruple-zeta one, in the DFT code (17 atoms): 331 s on 32 vCPUs (AMD EPYC).", "PBE0 single points without and with spin–orbit coupling, in the DFT code, 2 runs (4 to 13 atoms): 21 to 28 s each on 4 vCPUs (AMD EPYC).", "CCSD(T) in a triple-zeta basis, and MP2 in a quadruple-zeta one, in the DFT code, 2 runs (4 to 13 atoms): 103 to 118 s each on 8 vCPUs (AMD EPYC).", "PBE0-D3(BJ) single points of the two unrelaxed fragments, in the DFT code (4 atoms): 14 s on 8 vCPUs (AMD EPYC)."]}